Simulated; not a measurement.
{"formula": "Fe2V3O8", "space_group": "Cmc2_1", "property": "band gap", "method": {"name": "HSE06, without phonons or spin–orbit coupling", "program": "dft", "known_error": "In our tests on 44 magnetic insulators of 3d metals, HSE06 missed the measured gap, mostly an edge of absorption, by 0.7 eV on average, and was usually too wide."}, "notes": ["HSE06 can hold up moments and open a false gap in a compound that is really a metal, as many with one d electron or a mixed valence are.", "Coordinates of k are in the reciprocal axes of the conventional cell.", "The remaining notes are on the crystal's structure and ground state.", "r²SCAN+U can choose the wrong magnetic order, or give one to a crystal that really has none.", "With a U, an order of the d orbitals can distort a crystal far more than it really does."], "values": {"band_gap_eV": 1.72, "gap_type": "direct", "valence_top_at": "zone-boundary point k = (0, 1, 0.5)", "conduction_bottom_at": "zone-boundary point k = (0, 1, 0.5)", "least_direct_gap_eV": 1.72, "sizes_of_the_largest_moments_within_atomic_spheres_μB": {"Fe": 3.98, "V": 1.36, "O": 0.13}}, "structure": {"cell": {"a": 5.958, "b": 9.959, "c": 9.265}, "sites": [["Fe", "4a", 0, 0.1669, 0], ["Fe", "4a", 0, 0.172, 0.3951], ["V", "4a", 0, 0.3468, 0.7209], ["V", "8b", 0.2454, 0.4212, 0.2095], ["O", "4a", 0, 0.0125, 0.8426], ["O", "4a", 0, 0.1741, 0.6021], ["O", "4a", 0, 0.3302, 0.1176], ["O", "4a", 0, 0.494, 0.8291], ["O", "8b", 0.224, 0.2438, 0.8444], ["O", "8b", 0.2498, 0.0827, 0.1063]], "relaxed_in": "r²SCAN+U (U = 2.5 eV on Fe and 1 eV on V)", "starting_structure": "a calculated one from the Materials Project"}, "ground_state": {"method": "r²SCAN+U", "program": "dft", "energy_above_hull_meV_per_atom": 20, "band_gap_eV": 0.73, "magnetic_order": "antiferromagnetic"}, "notes_on_the_results": {"notes": ["The valence bands are as high at the zone-boundary point k = (0, 1, 0), to within 0.01 eV.", "The remaining notes are on the crystal's structure and ground state.", "The crystal's relaxation began in space group P6_3mc with 26 atoms in the primitive cell, and didn't keep that symmetry."]}, "run_times": {"this_property": ["HSE06 single point with band energies (26 atoms, 32 k-points, bands at 2 k-points, spin-polarised): 2.8 min on 16 vCPUs (AMD EPYC)."]}}